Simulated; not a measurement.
{"property": "capture of carriers at a defect's level", "host": "monoclinic HfO₂", "formula": "HfO2", "space_group": "P2_1/c", "defect": "vanadium (V, which isn't a vacancy) on a site of Hf", "symbol": "V_Hf", "level": "(+2/+1)", "series": ["Capture at the levels of V_Hf in monoclinic HfO₂", "Capture at the (+2/+1) level of V_Hf in monoclinic HfO₂, alone and with a neighbouring defect", "Capture at the (+2/+1) level of defects on a site of Hf in monoclinic HfO₂", "Capture at the (+2/+1) level of V on a cation's site, in several hosts"], "method": "Every value is calculated by DFT, and not measured, in our plane-wave PAW DFT code. Each is under its method's name: the screened hybrid HSE06; DD-r²SCAN, which is r²SCAN with a share of 1/ε∞ = 0.22 of unscreened exact exchange; the middle-range hybrid HISS; or plain r²SCAN, whose gap is too narrow. The cell has 144 sites, on r²SCAN's lattice, with one mean-value k-point and smooth cutoffs centred on 510 eV (HSE06 and HISS) and 540 eV (DD-r²SCAN and r²SCAN). Each charge's start came from a search of many sites, shapes and spins in r²SCAN and HSE06. HSE06 relaxed those starts. To find two states that a downhill path joins, one charge's structure is then given the other charge and relaxed. Each method relaxed both states at those spins, and followed each along the line through the minima, with closed shells kept unpolarised. Lower electronic states were searched for at both minima's structures, and not at the other points. The points take a looser SCF tolerance than the default, which moved a test's energy by under 0.2 meV. Where the carrier leaves its orbital on the defect, the difference of the two curves is extended as a straight line. Levels have Kumagai and Oba's correction (Phys. Rev. B 89, 195205), and count from that method's own band edges. The ions beyond the cell are added, as a second vibration that a point charge displaces, to the relaxation energies, Huang–Rhys factors, light, barriers and cross-sections. Cross-sections follow Alkauskas, Yan and Van de Walle (Phys. Rev. B 90, 075202), on each method's anharmonic curves. All take HSE06's electron–phonon coupling with the bands within 26 meV of the edge, uncorrected for the cell's charge, and a point charge's Sommerfeld factor at HSE06's harmonic mean mass. That analysis is by our own code. There is no spin–orbit coupling, dispersion term, vibrational entropy or narrowing of the gap by vibrations.", "lab_check": {"result": "This kind missed most of the marks that were set before it was compared with measurements. Only its levels passed. The figures are HSE06's, mostly for Si, Ge and GaN, and no gate oxide or silicon nitride was checked.", "levels": "Passed in HSE06 and DD-r²SCAN, and missed in the other two. 55 of 57 were found, and missed by 0.13 eV on average (10% of the gap), and by up to 0.67. DD-r²SCAN's missed by 0.13, HISS's by 0.18 and r²SCAN's by 0.28. Differences within a host missed by 0.14 eV, which is 90% of their mean size, though those over 0.2 eV had the right sign in 93% of pairs. The only three in oxides (Ga₂O₃ and ZnO) were all about 0.4 eV too shallow (34 to 71% of their depth). HSE06's gaps of GaN and AlN are 8% too narrow, and the other hybrids' 5 to 16% too wide. Oxides' gaps may be further off.", "relaxation_energies": "Missed. 20 were too large by 0.17 eV on average (53% of the measured mean), as an offset and not a factor, and the other hybrids' were larger still. In GaN about 0.07 eV of that comes from how the measured ones are defined. Changes within a host were good to 28%, and those over 0.1 eV had the right sign in 96% of pairs. Ten phonon energies were 37% too low, largely as they leave out the ions beyond the cell.", "light": "Missed. All 16 energies were too low, by 0.45 eV on average (17%; DD-r²SCAN's missed by 12% and HISS's by 11%) and by up to 1.3 in ZnO, though changes over 0.2 eV within a host all had the right sign. Ten widths in GaN were within 11% on average, but their order was unreliable.", "cross_sections": "Missed badly. 30 of 44 got a value. The 16 that release under three times their relaxation energy were off by a median factor of 10, and by up to 10⁵. The other 14 were off by a median factor of about 6,000, and by up to 10¹⁰ or more, nearly all too low, as were all 7 at attractive centres.", "barriers": "Missed. The cross-sections' own had a value for only 11, which missed by 0.02 eV on average, or as much as their size. Of the 16 classical barriers on the curves, 8 were under 0.1 eV, and the rest were 0.12 to 2.3 eV. So a high barrier or a small cross-section here doesn't show that the real capture is slow."}, "known_error": "A random sample, of 69 levels of 25 defects, was repeated in HSE06 in a cell about twice as large, at one k-point. In gaps over 2 eV the levels moved by 0.3% of the gap on average, the relaxation energies by 1.5% of their mean and the barriers by 5% of theirs. In narrower gaps those were 1.3%, 7% and 27%, the last mostly in a few cases. Cross-sections typically moved under twofold, but at worst by over 10⁵ (in Ge). By the later, fuller set of those repeats, about one in nine distances between the minima, and one in seven Huang–Rhys factors, moved by 10% or more. Searching 26 crossings in all coordinates changed their barriers by about 20% of their mean, and lowered 5 by over 0.1 eV. In a small cell, VASP's HSE06 repeated 172 sums of the two relaxation energies to 0.3% of their mean in the wider gaps, and to 0.5% in the narrower. In one more it ended in another electronic state, and was 55% higher. A barrier that rests on an extended curve is rough. Searching 47 defects again, with three times the random moves, found a state that was over 0.1 eV lower at 5 of their 154 stable charges (3%), all in oxides.", "definitions": "Q is the mass-weighted distance along the straight line from the higher charge's minimum (x = 0) to the lower's (x = 1). A charge's relaxation energy is its energy at the other's structure above its own minimum. Its phonon energy is from the cell's curvature along Q about that minimum, and its Huang–Rhys factor counts the phonons in its relaxation. A barrier on the curves is the least classical energy at which the two states meet, with the carrier at its band's edge. Tunnelling or a crossing off the line can make a real activation energy far lower, and a repulsive centre's field adds to it. Marcus's is (released − λ)²/4λ, for the mean relaxation energy λ, where the two are within twofold. A capture is inverted if it releases more than the final charge's relaxation energy. Light's energies are vertical ones, between the level and that band's edge. They're given where they lie in the gap and both charges keep the carrier on the defect, and don't show that it glows. A width is at half height, for a Gaussian. It takes one vibration along the line for all those in the cell, and so is narrower than they would give wherever soft and stiff ones both take part. A cross-section is for direct capture by many phonons alone, into one final structure, and is the coefficient over √(3kT/m), with the density-of-states mass. It leaves out capture through excited or hydrogen-like states, other vibrations, Auger capture and light, so a real one can be far larger. The carrier is taken to be in its band, though many oxides trap holes by themselves. A host's atom between the sites, with an empty site beside it, has sometimes just swung aside by about 1 Å, with its bonds whole. A small v is a vacancy.", "notes_with_values_in_HSE06_unless_they_name_another_method": ["In this host HSE06 traps a hole with no defect, about 0.11 eV from its band's edge. So a defect binds one only by as much as its level is deeper than that.", "Some of these results are doubtful; see the notes after them."], "band_gap_eV": {"HSE06": 5.72, "DD-r²SCAN": 6.58, "HISS": 6.58, "r²SCAN": 4.59}, "level_above_valence_band_eV": {"HSE06": 0.32, "DD-r²SCAN": 0.79, "HISS": 0.79, "r²SCAN": -0.29}, "distance_between_the_minima_u½Å": {"HSE06": 3.1, "DD-r²SCAN": 3.2, "HISS": 3.3, "r²SCAN": 3.16}, "longest_move_of_an_atom_Å": {"HSE06": 0.21, "DD-r²SCAN": 0.19, "HISS": 0.17, "r²SCAN": 0.31}, "part_of_each_relaxation_energy_from_ions_beyond_the_cell_eV": 0.28, "states": [{"charge": 2, "net_spin_μB": 1, "structure_in_HSE06": "One V lies on a 7-fold site of Hf, with 6 O at 1.72 to 2.25 Å.", "relaxation_is_a_rough_one_from_an_extended_curve_in": "HSE06, DD-r²SCAN and r²SCAN", "relaxation_energy_eV": {"HSE06": 1.02, "DD-r²SCAN": 1.19, "HISS": 1.3, "r²SCAN": 0.84}, "phonon_energy_meV": {"HSE06": 27, "DD-r²SCAN": 28, "HISS": 28, "r²SCAN": 22}, "Huang_Rhys_factor": {"HSE06": 30.0, "DD-r²SCAN": 36.0, "HISS": 39.0, "r²SCAN": 28.0}}, {"charge": 1, "net_spin_μB": 0, "structure_in_HSE06": "One V lies on a 7-fold site of Hf, with 6 O at 1.71 to 2.35 Å.", "relaxation_energy_eV": {"HSE06": 1.28, "DD-r²SCAN": 1.36, "HISS": 1.44, "r²SCAN": 1.02}, "phonon_energy_meV": {"HSE06": 30, "DD-r²SCAN": 31, "HISS": 31, "r²SCAN": 26}, "Huang_Rhys_factor": {"HSE06": 37.0, "DD-r²SCAN": 39.0, "HISS": 41.0, "r²SCAN": 32.0}}], "electron_capture": {"reaction": "V_Hf(+2) + e⁻ → V_Hf(+1)", "centre": "attractive", "energy_released_eV": {"HSE06": 5.4, "DD-r²SCAN": 5.79, "HISS": 5.79, "r²SCAN": 4.88}, "barrier_rests_on_an_extended_curve_in": "HSE06 and r²SCAN", "barrier_on_the_curves_eV": {"HSE06": "over 2.5", "DD-r²SCAN": "over 2.5", "HISS": "over 2.5", "r²SCAN": "over 2.5"}, "Marcus's_barrier_eV": {"HSE06": "over 2.5", "DD-r²SCAN": "over 2.5", "HISS": "over 2.5", "r²SCAN": "over 2.5"}, "emitted_light_eV": {"HSE06": 4.12, "DD-r²SCAN": 4.43, "HISS": 4.35, "r²SCAN": 3.86}, "its_width_at_0_K_eV": {"HSE06": 0.55, "DD-r²SCAN": 0.55, "HISS": 0.56, "r²SCAN": 0.49}, "doubts_on_the_cross_section": "In HSE06 the capture releases over three times its relaxation energy, where one vibration gives far too little, and other routes usually take over. An attractive centre often captures much faster through its hydrogen-like states.", "direct_multiphonon_cross_section_at_300_K_cm²": {"HSE06": "under 1e-24", "DD-r²SCAN": "under 1e-24", "HISS": "under 1e-24", "r²SCAN": "under 1e-24"}, "in_HSE06": {"coupling_eV_per_u½Å": 0.013, "coupling_taken_at": "V_Hf(+2)", "Sommerfeld_factor_at_300_K": 21.0}}, "hole_capture": {"reaction": "V_Hf(+1) + h⁺ → V_Hf(+2)", "centre": "repulsive", "energy_released_eV": {"HSE06": 0.32, "DD-r²SCAN": 0.79, "HISS": 0.79, "r²SCAN": -0.29}, "barrier_rests_on_an_extended_curve_in": "DD-r²SCAN and r²SCAN", "barrier_on_the_curves_eV": {"DD-r²SCAN": 0.04, "HISS": 0.06}, "Marcus's_barrier_eV": {"HSE06": 0.15, "DD-r²SCAN": 0.05, "HISS": 0.06, "r²SCAN": 0.4}, "absorbed_light_that_frees_the_carrier_eV": {"HSE06": 1.6, "DD-r²SCAN": 2.15, "HISS": 2.23, "r²SCAN": 0.72}, "direct_multiphonon_cross_section_at_300_K_cm²": {"HSE06": 4.5e-20, "DD-r²SCAN": 3e-18, "HISS": 1.5e-18, "r²SCAN": "under 1e-24"}, "its_range_among_the_hybrids_in_decades": 1.8, "in_HSE06": {"coupling_eV_per_u½Å": 0.016, "coupling_taken_at": "V_Hf(+2)", "Sommerfeld_factor_at_300_K": 0.0014, "coefficient_at_300_K_cm³_per_s": 3e-13, "cross_section_cm²": {"150 K": 4.4e-22, "450 K": 3.9e-19}, "its_activation_energy_near_300_K_eV": 0.15}}, "agreement_between_methods": {"the_level_lies": {"in the gap's lower half": "HSE06, DD-r²SCAN and HISS", "outside the gap": "r²SCAN"}, "the_lower_barrier_on_the_curves_is": {"the hole's": "HSE06, DD-r²SCAN, HISS and r²SCAN"}, "the_electron's_capture_is": {"inverted": "HSE06, DD-r²SCAN, HISS and r²SCAN"}, "the_hole's_capture_is": {"not inverted": "HSE06, DD-r²SCAN, HISS and r²SCAN"}, "range_of_λ_among_the_hybrids_as_percent_of_its_mean": 17}, "atoms_in_HSE06": {"orbital_that_takes_the_carrier": "By Löwdin's projections at x = 0.5 and one k-point, which can make like atoms differ, it has 57% on O7 (mostly p), 11% on O8 (mostly p) and 9% on O3 (mostly p), and 3% on the half of the atoms that is furthest from the defect.", "bonds_and_near_distances_that_change_most_Å_from_+2_to_+1": ["O3–Hf4 2.785 → 2.560", "O7–V1 2.856 → 2.680", "Hf2–O7 2.197 → 2.057", "O1–Hf3 2.434 → 2.326", "O6–V1 2.253 → 2.345", "O3–Hf1 2.314 → 2.235"], "columns": "atom | place at x = 0, in Å from the defect's middle | move to x = 1, in Å | moments at x = 0 and 1, in μB | Bader charges likewise", "nearest_atoms": ["V1 | 0.00 0.00 0.00 | -0.01 -0.03 -0.07 | -0.01 0.00 | 2.44 2.44", "O1 | 0.72 -1.32 -0.83 | 0.12 0.01 0.03 | 0.03 0.00 | -1.11 -1.10", "O2 | 1.37 1.02 0.14 | -0.01 0.00 0.01 | 0.00 0.00 | -1.12 -1.13", "O3 | -0.88 0.95 -1.35 | 0.08 0.19 0.00 | 0.10 0.00 | -1.22 -1.27", "O4 | 0.51 -0.61 1.72 | 0.01 0.00 -0.02 | 0.00 0.00 | -1.25 -1.25", "O5 | -1.64 -1.09 0.71 | 0.04 0.04 -0.01 | 0.02 0.00 | -1.35 -1.34", "O6 | -1.25 1.52 1.08 | -0.03 0.02 0.02 | 0.00 0.00 | -1.37 -1.37", "O7 | -1.58 -1.28 -2.01 | 0.13 0.02 0.04 | 0.70 0.00 | -0.89 -1.36", "Hf1 | -2.40 2.50 -0.54 | 0.02 0.00 0.01 | 0.00 0.00 | 2.78 2.78", "Hf2 | 0.22 -2.23 -2.84 | -0.05 0.03 0.01 | 0.01 0.00 | 2.78 2.77", "Hf3 | 2.74 -2.64 -0.56 | -0.01 0.00 -0.01 | 0.00 0.00 | 2.77 2.77", "Hf4 | 0.30 3.02 -2.79 | -0.03 -0.04 0.03 | 0.00 0.00 | 2.75 2.76", "O8 | -3.13 -3.24 -2.48 | -0.08 -0.10 0.02 | 0.11 0.00 | -1.30 -1.35"]}, "curves_in_HSE06": {"columns": "x | Q in u½Å | the cell's energy in eV above its own minimum, of V_Hf(+2) | of V_Hf(+1). Brackets mark a point that the curve leaves out, as one charge's electrons are changing their state there or before it, and a dash one that wasn't obtained.", "points": ["-1.68 | -5.19 | 2.605 | (6.417)", "-1.24 | -3.84 | 1.405 | 4.629", "-0.82 | -2.54 | 0.607 | 3.156", "-0.41 | -1.27 | 0.148 | 1.942", "0.00 | 0.00 | 0.000 | 1.001", "0.25 | 0.77 | 0.052 | 0.570", "0.50 | 1.55 | 0.204 | 0.256", "0.75 | 2.32 | 0.432 | 0.065", "1.00 | 3.10 | (0.511) | 0.000", "1.37 | 4.24 | (0.646) | 0.145", "1.75 | 5.41 | (1.085) | 0.607", "2.13 | 6.59 | (1.858) | 1.408", "2.52 | 7.81 | (3.028) | 2.609"]}, "host_crystal": {"primitive_cell_Å": ["5.1136 0.0000 -0.0068", "0.0000 5.1816 0.0000", "-0.8647 0.0000 5.2237"], "supercell_matrix": [[-1, 2, -1], [1, 2, 1], [2, -1, -1]], "nearest_image_Å": 12.4, "means_over_directions_in_r²SCAN": {"optical_permittivity": 4.55, "static_permittivity": 17.6, "mean_longitudinal_optical_phonon_meV": 83}, "masses_of_one_band_and_valley_in_HSE06": {"electron": {"density_of_states": 1.6, "harmonic_mean": 1.3}, "hole": {"density_of_states": 3.1, "harmonic_mean": 2.7}}}, "notes_on_the_results": {"notes_with_values_in_HSE06_unless_they_name_another_method": ["The search for starts, in HSE06 or r²SCAN, met a state well under its own lowest V_Hf(+2), at this charge or another, in which the host had rearranged further or another defect had formed. That state wasn't taken as a start.", "In r²SCAN the level lies outside the gap, so one of the two charges would give up its carrier to a band.", "With no defect, this host traps two holes in HSE06 as an O–O bond, and this level is little deeper than that, if at all. "]}, "run_times": ["HSE06 relaxation and search for lower electronic states in our DFT code (144 atoms): 36 s on one H100.", "HSE06 relaxation and search for lower electronic states in our DFT code, 2 runs (144 atoms): 37 to 38 s each on one H200.", "HSE06 in our DFT code: both charges' relaxations, the points of both curves, and the searches for lower electronic states (144 atoms): 234 s on one H200.", "HSE06 relaxation of the perfect supercell, and band edges in the primitive cell, in our DFT code (144 atoms): 19 s on one H200.", "HSE06 electron–phonon couplings with the band edges in our DFT code (144 atoms): 115 s on one H200.", "DD-r²SCAN in our DFT code: both charges' relaxations, the points of both curves, and the searches for lower electronic states (144 atoms): 352 s on one H200.", "DD-r²SCAN relaxation of the perfect supercell, and band edges in the primitive cell, in our DFT code (144 atoms): 17 s on one H200.", "HISS in our DFT code: both charges' relaxations, the points of both curves, and the searches for lower electronic states (144 atoms): 376 s on one H200.", "HISS relaxation of the perfect supercell, and band edges in the primitive cell, in our DFT code (144 atoms): 49 s on one H200.", "r²SCAN in our DFT code: both charges' relaxations, the points of both curves, and the searches for lower electronic states (144 atoms): 1,055 s on 32 vCPUs (AMD EPYC).", "r²SCAN relaxation of the perfect supercell, and band edges in the primitive cell, in our DFT code (144 atoms): 20 s on 32 vCPUs (AMD EPYC)."]}